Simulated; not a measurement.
{"formula": "LaCuO2", "space_group": "R-3m", "property": "a first look at the phonon spectrum and its stability", "method": {"name": "harmonic phonons in a learned potential, starting from the crystal as relaxed in r²SCAN", "program": "the learned potential PET-OMat", "settings": {"potential": "PET-OMat"}, "run_in": "PET-OMat", "by_quantity": ["standard entropy: PET-OMat, harmonic, on a structure that the potential relaxed and DFT didn't, at 298 K", "heat capacity: PET-OMat, harmonic, at constant volume, on a structure that the potential relaxed and DFT didn't, at 298 K", "highest phonon at Γ without LO–TO splitting: PET-OMat, harmonic, on a structure that the potential relaxed and DFT didn't"], "in_general": "The potential, and not DFT, relaxes the crystal. Force constants come from moving each atom in a supercell. A potential has no electric fields or spins, so the LO–TO splitting is missing. In PET-MAD, 14 of 217 non-magnetic crystals known at room temperature have imaginary modes, and nine in ten of the stable ones' entropies lie within 8% of measured ones (CRC Handbook; Robie and Hemingway, 1995). The potential gives the forces, and no DFT is run. Our own scripts relax the crystal, and find the force constants and frequencies at the calculated wavevectors. phonopy interpolates, and the scripts sum over its modes."}, "notes": ["Dispersion: every mode's frequency in cm⁻¹ along three lines from Γ, in the reciprocal axes of the conventional cell, up to the wave that doubles the primitive cell. A point with * is interpolated."], "structure": {"cell": {"a": 3.852, "c": 16.89}, "sites": [["La", "3a", 0, 0, 0], ["Cu", "3b", 0, 0, 0.5], ["O", "6c", 0, 0, 0.3937]], "relaxed_in": "r²SCAN", "starting_structure": "a measured one from the Crystallography Open Database"}, "values": {"has_no_imaginary_phonon_by_a_learned_potential": true, "lowest_optical_phonon_at_Γ_(negative_if_imaginary)_by_a_learned_potential_in_cm⁻¹": 114, "highest_phonon_at_Γ_without_the_LO_shift_by_a_learned_potential_in_cm⁻¹": 633, "lowest_phonon_among_the_waves_that_double_the_cell_(negative_if_imaginary)_by_a_learned_potential_in_cm⁻¹": 39, "most_imaginary_phonon_(negative_or_0_if_there_is_none)_by_a_learned_potential_in_cm⁻¹": 0, "top_of_the_phonon_spectrum_by_a_learned_potential_in_cm⁻¹": 686, "mean_phonon_frequency_by_a_learned_potential_in_cm⁻¹": 265, "ratio_of_the_lowest_phonon_gap's_upper_edge_to_its_lower_(1_if_there_is_no_gap)_by_a_learned_potential": 1.11, "zero-point_energy_by_a_learned_potential_in_meV_per_atom": 49.3, "vibrational_entropy_at_298_K_by_a_learned_potential_in_J/(K·mol_of_atoms)": 27.3, "harmonic_heat_capacity_at_298_K_by_a_learned_potential_in_J/(K·mol_of_atoms)": 21.1}, "notes_on_the_results": {"notes": ["Harmonic phonons in the learned potential PET-OMat, which learned PBE, from moving each atom in a supercell at least 14 Å across. The potential itself relaxed the crystal, to 18.28 Å³ per atom, and every value here is for that structure, which DFT didn't relax. The potential has no electric fields, so a polar insulator's LO–TO splitting is missing, and the top of its spectrum may be too low.", "Stability: no mode is imaginary at the wavevectors that were calculated, and the interpolation finds none between them, though it can miss a weak instability to a uniform strain.", "At Γ the optical modes are at 114 (×2), 190, 277 (×2), 296 (×2), 597 and 633 cm⁻¹. The whole spectrum's top is 686 cm⁻¹.", "On the zone's boundary, where a wave doubles the cell, the lowest mode at each point is 39 cm⁻¹ at q = (0, 0, 3/2), 51 cm⁻¹ at q = (0, 1/2, 1) and 73 cm⁻¹ at q = (1/2, 0, 1/2). The softest has 84% of its kinetic energy on La and 16% on O, and moves the atoms mostly perpendicular to c. La moves furthest. Here q is in the reciprocal axes of the conventional cell.", "Branches, with each element's share of their kinetic energy: 6 from 0 to 209 cm⁻¹ (48% La, 44% Cu); 4 from 232 to 426 cm⁻¹ (95% O); 2 from 582 to 686 cm⁻¹ (86% O, 13% Cu). The widest gap between them spans 156 cm⁻¹. The lowest gap runs from 209 to 232 cm⁻¹, and the frequency of its upper edge is 1.11 times that of its lower edge.", "The mean frequency is 265 cm⁻¹. By element it is 125 for La, 169 for Cu and 383 for O. At 298 K the root-mean-square displacement along one axis, averaged over all directions, is 0.092 Å for La, 0.102 Å for Cu and 0.097 Å for O.", "The zero-point energy is 49.3 meV per atom, and the vibrational free energy, with it, is 7 meV per atom at 298 K, −106 at 600 K and −312 at 1000 K. At 298 K the entropy is 27.3 and the heat capacity at constant volume 21.1 J/(K·mol of atoms), which is 85% of 3R. These leave out anharmonicity, thermal expansion and any part of the electrons or spins.", "Along (ζ, 0, 0), ζ = 0: 0 (×3), 114 (×2), 190, 277 (×2), 296 (×2), 597, 633; ζ = 3/8*: 53, 89, 110, 116, 163, 193, 268, 273, 300, 426, 594, 611; ζ = 3/4: 79, 81, 109, 112, 139, 177, 246, 291, 318, 374, 598, 649; ζ = 9/8*: 51, 71, 109, 111, 116, 186, 240, 297, 319, 321, 611, 667; ζ = 3/2: 51, 95, 111, 118, 145, 209, 270, 288, 298, 408, 589, 614.", "Along (ζ, ζ, 0), ζ = 0: as above; ζ = 1/6*: 36, 81, 105, 120, 162, 175, 272, 291, 295, 412, 605, 607; ζ = 1/4: 56, 105, 111, 129, 164, 188, 252, 291, 297, 421, 589, 611; ζ = 1/3*: 56, 110, 112, 138, 173, 179, 242, 290, 299, 420, 582, 613; ζ = 1/2: 51, 95, 111, 118, 145, 209, 270, 288, 298, 408, 589, 614.", "Along (0, 0, ζ), ζ = 0: as above; ζ = 3/8*: 14 (×2), 49, 113 (×2), 193, 266 (×2), 306 (×2), 598, 643; ζ = 3/4*: 27 (×2), 92, 111 (×2), 196, 250 (×2), 317 (×2), 607, 663; ζ = 9/8*: 36 (×2), 109 (×2), 125, 193, 237 (×2), 325 (×2), 619, 680; ζ = 3/2: 39 (×2), 109 (×2), 140, 189, 232 (×2), 328 (×2), 625, 686."]}, "run_times": {"this_calculation": ["The learned potential PET-OMat, relaxation, and finite-displacement phonons in a supercell (128 atoms, 24 displacements): 11 s on 4 vCPUs (AMD EPYC).", "phonopy, phonon spectrum and thermal properties from given force constants (4 atoms): 2 s on 4 vCPUs (AMD EPYC).", "phonopy, phonon dispersion from given force constants (4 atoms): 2 s on 4 vCPUs (AMD EPYC).", "Together these used 60 vCPU-seconds."]}}